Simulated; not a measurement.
{"material": "A free film of antipolar orthorhombic (Pbca) Hf0.5Zr0.5O2 with (201) faces, 12 layers of cations thick, at its crystal's own lattice, bare", "series": ["A free film of antipolar orthorhombic (Pbca) Hf0.5Zr0.5O2 with (201) faces, at its crystal's own lattice, bare. What changes is the thickness.", "A free film of Hf0.5Zr0.5O2 with faces that come from the fluorite cube's {110}, 12 layers of cations thick, at its crystal's own lattice, bare. What changes is the phase and its face.", "A free film of a compound in the phase antipolar orthorhombic (Pbca) with (201) faces, 12 layers of cations thick, at its crystal's own lattice, bare. What changes is the compound."], "method": "Plane-wave PAW DFT in VASP 6.6.1, with static nuclei and a 600 eV cutoff, on a neutral periodic film of Zr24Hf24O96 with 14 Å of vacuum and a dipole correction. It was cut from the crystal's r²SCAN+rVV10 structure (indexed on a cell of 10.023, 5.238 and 5.063 Å at 90.0°, 90.0° and 90.0°), with a face of 5.238 × 14.248 Å at 90.0°. Hf and Zr fill alternate planes, which cross the film. Energies are on a 2×1 k-mesh that is shifted off Γ. Levels are on a 2×2 one with Γ, which can miss a band's edge, and so are HSE06's energies, as differences from r²SCAN+rVV10's. One-shot HSE06 is HSE06's energy and levels on r²SCAN+rVV10's orbitals, without self-consistency. There is no vibrational energy, substrate or electrode. The learned potential PET-MAD, with an electrostatic term of ours, relaxed 2892 arrangements of a face on 6 cuts of the crystal, with the inside held, and then 102 whole films. It also relaxed 13 starts made from the forms that like films take at another thickness or strain, in a smaller cell or in a like compound, or from its own with Hf and Zr exchanged. With steps from PET-MAD, r²SCAN+rVV10 relaxed 3 structures, and this is the lowest that keeps the phase. The others ended +0.05 and +0.36 eV from it. No larger cell was searched, and no other phase unless this film or a like one fell into it. Every atom was free, with no symmetry. The other functionals' values are single points on that structure and on its crystal's. By our own marks, a film keeps its phase if at most a twentieth of its middle layers' bonds break, as few are new, and as vectors they lie within 0.35 Å of the crystal's on average. A bond that moves by over 1.2 Å counts as broken.", "known_errors": ["r²SCAN+rVV10's bare surface energies, as means over Wulff shapes, against 17 measured on oxides, nearly all by calorimetry on powders: 28% off on average (our mark is 25%), and 7 are too large in size; the changes between them are 79% off (mark 50%), and 37 of 49 go the right way. This missed our marks. The measurements disagree too: monoclinic ZrO2 has 3.45 J/m² by its heat of solution (Radha et al., 2009), and 1.93 by that of adsorbing water (Drazin and Castro, 2015).", "r²SCAN+rVV10's shifts of the outer atoms, against 18 from diffraction on TiO2, Al2O3, MgO and ZnO: 64% off on average (our mark is 40%), and 12 are too large in size; 16 of 18 have the right sign. This missed our marks.", "The crystals' ionisation energies in HSE06, one-shot or self-consistent, against 9 from photoemission on oxides and GaN: 7% off on average (our mark is 10%), and 3 are too large in size; the changes between them are 71% off (mark 50%), and 24 of 27 go the right way. This missed our marks.", "A search with twice the effort, from another seed, found a lower form, by over 0.02 J/m², in 0 of 40 bare films that keep their phase. The largest gain was 0.00 J/m², or 0% of their mean surface energy.", "The records give the forms so found, but a film with no such start may have missed as much.", "In PBEsol, Quantum ESPRESSO's energies for each area differ from VASP's by 1.1% on average, in 82 of our bare films.", "On average over the 306 of our bare Hf0.5Zr0.5O2 films that had both, one-shot HSE06 differs from self-consistent HSE06 by 0.2% in the energy for each area, +0.05 eV (+0.6%) in the ionisation energy and +0.13 eV (+2.4%) in the gap."], "thickness_at_the_crystal's_density_nm": 2.14, "r²SCAN+rVV10_phase": "Of the 162 bonds that its middle has as cut, it has broken 0, and it has made 0 new. As vectors they lie 0.04 Å from the crystal's. The coordination there is 6.9. So it keeps its phase.", "energies": {"about": "The film's energy over that of its crystal, for the area of its two faces, so it's their mean.", "surface_energy_J_per_m2": {"r²SCAN+rVV10": 1.869, "r²SCAN": 1.622, "PBEsol": 1.52, "LDA": 1.763, "one-shot HSE06": 1.51, "spread_as_percent_of_the_main_value": 19}, "the_compound's_usual_phase": "monoclinic (P2₁/c)", "the_film's_energy_over_that_phase's_crystal_meV_per_cation": {"r²SCAN+rVV10": 384.4, "r²SCAN": 355.7, "PBEsol": 335.8, "LDA": 369.1, "one-shot HSE06": 347.9}, "its_own_crystal's_part_of_that_meV_per_cation": {"r²SCAN+rVV10": 21.6, "r²SCAN": 40.9, "PBEsol": 40.9, "LDA": 26.8, "one-shot HSE06": 54.8}}, "r²SCAN+rVV10_stress": {"about": "The film's stress beyond its crystal's, as the mean of its two faces. It's positive where a face would shrink, and x is along the cell's first axis.", "surface_stress_N_per_m": {"xx": -1.02, "yy": 7.3, "xy": 0.0}}, "levels_eV": {"the_top's_vacuum_over_the_bottom's": {"r²SCAN+rVV10": 0.0, "r²SCAN": 0.0, "PBEsol": 0.0, "LDA": 0.0}, "about_the_edges": "Against the vacuum beside each face. The film's own edges are its last filled and first empty levels, wherever in the film they lie. The crystal's edges are those of the bulk, placed by the mean potential at the middle layers' cations, so they leave out surface states and confinement.", "the_film's_own_edges": {"r²SCAN+rVV10": {"top": {"ionisation_energy": 6.11, "electron_affinity": 1.95}, "bottom": {"ionisation_energy": 6.11, "electron_affinity": 1.95}, "gap": 4.16}, "one-shot HSE06": {"top": {"ionisation_energy": 6.84, "electron_affinity": 1.54}, "bottom": {"ionisation_energy": 6.83, "electron_affinity": 1.53}, "gap": 5.3}}, "the_crystal's_edges": {"r²SCAN+rVV10": {"top": {"ionisation_energy": 6.33, "electron_affinity": 1.85}, "bottom": {"ionisation_energy": 6.33, "electron_affinity": 1.85}, "gap": 4.48}, "one-shot HSE06": {"top": {"ionisation_energy": 7.09, "electron_affinity": 1.38}, "bottom": {"ionisation_energy": 7.08, "electron_affinity": 1.38}, "gap": 5.7}}}, "r²SCAN+rVV10_structure": {"about": "Coordinations are Hoppe's effective ones, with their weighted bond lengths. An anion's charge is Bader's, with its hydrogens'. A face's anions are those down to 1.2 Å under its outer layer of cations.", "space_group_within_0.05_A": "P2_1", "its_cut_leaves_two_like_faces": true, "the_crystal": {"coordination": 6.9, "bond_A": 2.141, "bader_charge_e": 2.67, "anions": ["8 O on 3 cations at 2.11 Å, -1.33 e", "8 O on 4 cations at 2.18 Å, -1.34 e"]}, "layers_of_cations_from_the_top": {"coordination": [4.8, 6.5, 6.8, 6.8, 6.8, 6.9, 6.9, 6.8, 6.8, 6.8, 6.5, 4.8], "bond_A": [2.054, 2.141, 2.157, 2.143, 2.14, 2.142, 2.142, 2.14, 2.143, 2.157, 2.141, 2.054], "bader_charge_e": [2.59, 2.66, 2.66, 2.67, 2.67, 2.67, 2.67, 2.67, 2.67, 2.66, 2.66, 2.59]}, "spacings_between_them_A": [1.68, 1.781, 1.787, 1.777, 1.771, 1.789, 1.771, 1.777, 1.787, 1.781, 1.681], "their_changes_from_the_crystal's_percent": [-5.3, -0.4, 0.7, -0.6, -0.2, 0.1, -0.2, -0.6, 0.7, -0.4, -5.3], "each_face's_anions_and_any_foreign_ones_inside": {"top": ["2 O on 2 cations at 2.05 Å, -1.33 e", "6 O on 3 cations at 2.13 Å, -1.31 e"], "bottom": ["2 O on 2 cations at 2.05 Å, -1.33 e", "6 O on 3 cations at 2.13 Å, -1.31 e"]}, "cell_A": [[5.238, 0.0, 0.0], [0.0, 14.248, 0.0], [0.0, 0.0, 35.1]], "fractional_positions": {"O": "0.5132 0.4171 0.8001; 0.5250 0.9151 0.7985; 0.2564 0.1482 0.7885; 0.2611 0.6490 0.7857; 0.7376 0.1689 0.7780; 0.7330 0.6673 0.7769; 0.1036 0.3033 0.7585; 0.1225 0.7967 0.7507; 0.2329 0.0120 0.7383; 0.2208 0.5132 0.7358; 0.6039 0.3430 0.7315; 0.6342 0.8248 0.7302; 0.7418 0.0321 0.7294; 0.7469 0.5289 0.7292; 0.3954 0.1800 0.7157; 0.3700 0.6621 0.7018; 0.9089 0.2433 0.6940; 0.8713 0.6968 0.6848; 0.2470 0.8860 0.6818; 0.2649 0.3885 0.6807; 0.0935 0.0728 0.6718; 0.7563 0.9122 0.6714; 0.7500 0.4150 0.6696; 0.6071 0.1316 0.6503; 0.1272 0.5351 0.6483; 0.6193 0.5792 0.6320; 0.2445 0.2615 0.6318; 0.2640 0.7604 0.6316; 0.7458 0.7837 0.6229; 0.7604 0.2845 0.6219; 0.3797 0.9683 0.6214; 0.8812 0.0082 0.6029; 0.3755 0.4109 0.5967; 0.8743 0.4512 0.5812; 0.2638 0.1353 0.5809; 0.2415 0.6342 0.5802; 0.7650 0.6578 0.5716; 0.1227 0.8424 0.5715; 0.7451 0.1574 0.5713; 0.6222 0.8845 0.5544; 0.1223 0.2827 0.5473; 0.2420 0.0100 0.5304; 0.6233 0.3237 0.5300; 0.2648 0.5094 0.5298; 0.7413 0.5333 0.5209; 0.7633 0.0320 0.5205; 0.3753 0.7179 0.5199; 0.8739 0.7568 0.5040; 0.3740 0.1581 0.4960; 0.8753 0.1971 0.4801; 0.2632 0.8829 0.4795; 0.2412 0.3816 0.4791; 0.7648 0.4055 0.4702; 0.1233 0.5913 0.4700; 0.7420 0.9049 0.4696; 0.6223 0.6323 0.4527; 0.1221 0.0304 0.4456; 0.2450 0.7575 0.4287; 0.6225 0.0726 0.4285; 0.2649 0.2571 0.4284; 0.7414 0.2807 0.4198; 0.7637 0.7796 0.4190; 0.3742 0.4638 0.4188; 0.8754 0.5040 0.4033; 0.3811 0.9068 0.3971; 0.8796 0.9467 0.3786; 0.2603 0.6304 0.3781; 0.2457 0.1312 0.3771; 0.7638 0.1546 0.3684; 0.7443 0.6534 0.3682; 0.1192 0.3358 0.3680; 0.6271 0.3798 0.3517; 0.1069 0.7833 0.3497; 0.2499 0.4999 0.3304; 0.2561 0.0028 0.3286; 0.5932 0.8421 0.3282; 0.7648 0.5264 0.3193; 0.7468 0.0290 0.3181; 0.3710 0.2182 0.3152; 0.4089 0.6716 0.3060; 0.8698 0.2528 0.2982; 0.8953 0.7350 0.2843; 0.2467 0.3860 0.2708; 0.2416 0.8828 0.2706; 0.1340 0.0901 0.2698; 0.1038 0.5719 0.2685; 0.7206 0.4018 0.2641; 0.7328 0.9030 0.2617; 0.6223 0.1182 0.2493; 0.6035 0.6117 0.2415; 0.2328 0.2476 0.2231; 0.2375 0.7460 0.2220; 0.7609 0.2659 0.2143; 0.7563 0.7667 0.2115; 0.0246 0.9998 0.2015; 0.0129 0.4978 0.1999", "Zr": "0.4694 0.7818 0.7770; 0.4672 0.2815 0.7767; 0.9682 0.9082 0.7210; 0.9666 0.3959 0.7205; 0.4554 0.0273 0.6798; 0.4653 0.5228 0.6793; 0.9697 0.1510 0.6261; 0.9711 0.6534 0.6252; 0.4709 0.2670 0.5787; 0.4704 0.7660 0.5771; 0.9688 0.4008 0.5240; 0.9678 0.8996 0.5230; 0.4677 0.0153 0.4770; 0.4688 0.5141 0.4760; 0.9703 0.1489 0.4229; 0.9708 0.6479 0.4213; 0.4710 0.2616 0.3748; 0.4694 0.7639 0.3739; 0.9652 0.3921 0.3207; 0.9552 0.8876 0.3202; 0.4664 0.5190 0.2795; 0.4680 0.0067 0.2790; 0.9670 0.6334 0.2233; 0.9692 0.1331 0.2230", "Hf": "0.5072 0.0480 0.7763; 0.5019 0.5415 0.7744; 0.0203 0.6495 0.7359; 0.0285 0.1534 0.7355; 0.5406 0.2736 0.6761; 0.5386 0.7766 0.6747; 0.0389 0.3922 0.6278; 0.0407 0.8950 0.6271; 0.5363 0.5282 0.5741; 0.5383 0.0264 0.5739; 0.0373 0.1416 0.5284; 0.0376 0.6396 0.5266; 0.5375 0.2753 0.4734; 0.5372 0.7734 0.4716; 0.0381 0.8886 0.4261; 0.0362 0.3867 0.4260; 0.5405 0.0199 0.3729; 0.5388 0.5227 0.3722; 0.0384 0.1384 0.3253; 0.0405 0.6413 0.3239; 0.5284 0.7615 0.2645; 0.5201 0.2654 0.2641; 0.0018 0.3734 0.2256; 0.0070 0.8669 0.2237"}}, "run_times": ["a crystal's r²SCAN+rVV10 relaxation in VASP, with steps from PET-MAD, 2 runs (12 to 24 atoms): 255 to 776 s each on 16 vCPUs (AMD EPYC).", "a search of the faces with the learned potential PET-MAD, 6 runs (144 atoms): 792 to 1,880 s each on 16 vCPUs (AMD EPYC, Intel Xeon).", "a film's r²SCAN+rVV10 relaxation in VASP, with steps from PET-MAD, 3 runs (144 atoms): 2,170 to 3,050 s each on 32 vCPUs (AMD EPYC, Intel Xeon).", "relaxations with the learned potential PET-MAD, 3 runs (144 atoms): 59 to 231 s each on 8 vCPUs (AMD EPYC, Intel Xeon).", "a film's single points in VASP, in r²SCAN+rVV10, r²SCAN, PBEsol and the LDA, with Bader's charges by critic2 (144 atoms): 9,169 s on 32 vCPUs (AMD EPYC).", "an HSE06 single point in VASP, with no result as it stopped with an error: 9,547 s on 32 vCPUs (AMD EPYC).", "a film's one-shot HSE06 single point in VASP, after one in r²SCAN+rVV10 (144 atoms): 9,421 s on 32 vCPUs (AMD EPYC).", "a crystal's single points in VASP, in r²SCAN+rVV10, r²SCAN, PBEsol and the LDA, with Bader's charges by critic2, 3 runs (12 to 24 atoms): 315 to 505 s each on 16 vCPUs (AMD EPYC).", "a crystal's one-shot HSE06 single point in VASP, after one in r²SCAN+rVV10, 2 runs (24 atoms): 281 to 642 s each on 16 vCPUs (AMD EPYC, Intel Xeon).", "a crystal's one-shot HSE06 single point in VASP, after one in r²SCAN+rVV10 (12 atoms): 210 s on 8 vCPUs (AMD EPYC)."]}